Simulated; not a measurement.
{"formula": "W2AlB2", "space_group": "P4/mbm", "property": "plasma frequency and Fermi velocity", "method": {"name": "r²SCAN", "program": "The DFT code and BoltzTraP2 26.3.1", "known_error": "In our tests on 28 metals, its plasma frequencies missed the measured ones by 13% in the median and were mostly too high, most of all in the magnets Fe and FeSn, at 1.7 and 2.6 times the measured."}, "notes": ["BoltzTraP2 interpolated the bands from 441 irreducible k-points. The sums over the Fermi surface are at 300 K, without spin–orbit coupling. The plasma frequency is Drude's, unscreened. All electrons are taken to have one mean free path λ, which isn't calculated. Correlations that make electrons heavier are left out."], "structure": {"cell": {"a": 5.859, "c": 3.158}, "sites": [["W", "4g", 0.1748, 0.6748, 0], ["Al", "2b", 0, 0, 0.5], ["B", "4h", 0.3865, 0.8865, 0.5]], "relaxed_in": "r²SCAN", "starting_structure": "a calculated one from the Open Quantum Materials Database"}, "values": {"plasma_frequency_eV": 4.59, "rms_fermi_velocity_1e5_m_per_s": 4.95, "resistivity_times_mean_free_path_1e-16_ohm_m2": 13.0, "lowest_plasma_frequency_eV": 3.78, "highest_plasma_frequency_eV": 5.89, "resistivity_times_mean_free_path_along_best_axis_1e-16_ohm_m2": 8.38, "resistivity_times_mean_free_path_along_worst_axis_1e-16_ohm_m2": 17.9}, "ground_state": {"method": "r²SCAN", "program": "dft", "energy_above_hull_meV_per_atom": 4, "magnetic_order": "none"}, "notes_on_the_results": {"notes": ["The plasma frequency is 3.78 eV in the ab plane and 5.89 along c, with a root mean square of 4.59. On their own k-mesh, these sums have 0.36 states per eV and atom at the Fermi level.", "The resistivity times λ is 17.9 × 10⁻¹⁶ Ω m² in the ab plane and 8.38 along c, with a harmonic mean of 13.0."]}, "run_times": {"this_property": ["r²SCAN single point with band energies (10 atoms, 400 k-points, bands at 80 k-points): 11 s on 4 vCPUs (AMD EPYC).", "r²SCAN single point with band energies, 4 runs (10 atoms, 400 k-points): from 6 s (bands at 190 k-points) to 10 s (bands at 320 k-points) on 16 vCPUs (AMD EPYC), summing to 32 s.", "BoltzTraP2, band interpolation and Boltzmann transport, 3 runs (10 atoms, 4 bands): from 5 s (80 irreducible k-points) to 7 s (190 irreducible k-points) on 4 vCPUs (AMD EPYC), summing to 18 s.", "Together these used 10 vCPU-minutes."]}}